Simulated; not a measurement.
{"formula": "GaAlCrF6", "space_group": "C2", "property": "phonon spectrum", "method": {"name": "harmonic phonons by finite displacements in r²SCAN+U", "program": "Our DFT code for the forces and phonopy 4.13 for the interpolation, with our own scripts for the force constants and sums", "known_error": "In our tests of r²SCAN, 11 of 136 crystals with a measured structure had an imaginary mode, and in 7 crystals whose lowest mode was at 20i to 73i cm⁻¹, VASP's lay within 9 cm⁻¹ of it."}, "notes": ["The LO–TO splitting is from Born charges and ε∞ found by perturbation theory in our DFT code with PBEsol+U, on the crystal as relaxed in PBEsol+U, with a U of 2.8 eV on Cr, so the longitudinal modes and the highest frequency are less sure than the rest.", "The optical frequencies at Γ are without the shift of the longitudinal modes.", "The zone's boundary is listed only where a wave doubles the cell.", "A negative frequency is an imaginary one.", "Wavevectors q are in the reciprocal axes of the conventional cell. After ≡ comes the shortest equivalent one.", "The remaining notes are on the crystal's structure and ground state.", "In our tests on five chlorides and bromides, the gap in r²SCAN with a U was up to 1.5 eV too narrow. We have tested no fluoride, whose gap may be several eV too narrow.", "r²SCAN+U can choose the wrong magnetic order, or give one to a crystal that really has none."], "caution": "Some of these results are doubtful; see the notes after them.", "structure": {"cell": {"a": 5.582, "b": 8.828, "c": 5.471, "beta": 90.83}, "sites": [["Ga", "2a", 0, 0, 0], ["Al", "2b", 0, 0.3118, 0.5], ["Cr", "2b", 0, 0.6501, 0.5], ["F", "4c", 0.1147, 0.4693, 0.6887], ["F", "4c", 0.1252, 0.176, 0.7085], ["F", "4c", 0.215, 0.8043, 0.6592]], "relaxed_in": "r²SCAN+U (U = 1 eV on Cr)", "starting_structure": "a calculated one from the Alexandria database"}, "values": {"has_imaginary_modes": null, "highest_frequency_cm-1": 653, "optical_frequencies_at_gamma_cm-1": [69, 76, 89, 95, 115, 134, 145, 193, 226, 247, 288, 288, 338, 338, 356, 379, 382, 435, 465, 467, 520, 539, 565, 575], "highest_longitudinal_frequency_at_gamma_cm-1": 653, "frequencies_at_zone_boundary_cm-1": {"q = (1, 0, 0) ≡ (0, 1, 0)": [-14, 56, 62, 78, 83, 88, 121, 132, 158, 169, 205, 205, 223, 256, 284, 333, 348, 363, 394, 404, 448, 455, 485, 534, 535, 567, 638], "q = (1, 0, 1/2) ≡ (0, 1, 1/2)": [26, 45, 62, 75, 80, 89, 116, 138, 153, 165, 192, 204, 205, 251, 286, 331, 360, 374, 381, 426, 456, 457, 477, 529, 536, 577, 598], "q = (1/2, 1/2, 1/2)": [35, 39, 61, 67, 73, 89, 120, 131, 157, 170, 196, 211, 234, 256, 291, 338, 357, 360, 388, 398, 445, 460, 472, 525, 558, 582, 598], "q = (1/2, 1/2, 0)": [36, 47, 62, 72, 77, 81, 118, 133, 155, 177, 204, 214, 233, 260, 289, 342, 353, 355, 382, 396, 453, 458, 470, 528, 545, 573, 634], "q = (0, 0, 1/2)": [39, 43, 56, 64, 77, 109, 122, 137, 138, 167, 195, 216, 253, 295, 295, 345, 351, 354, 378, 382, 434, 466, 470, 518, 546, 571, 636]}, "dispersion_cm-1": {"(ζ, 0, 0)": {"ζ = 0": [0, 0, 0, 69, 89, 89, 98, 122, 134, 172, 193, 226, 254, 288, 302, 338, 339, 359, 382, 386, 435, 467, 483, 520, 548, 575, 628], "ζ = 1/2*": [40, 54, 60, 72, 77, 95, 118, 139, 145, 162, 195, 218, 248, 263, 290, 332, 354, 364, 369, 404, 441, 466, 469, 528, 546, 594, 616], "ζ = 1": [-14, 56, 62, 78, 83, 88, 121, 132, 158, 169, 205, 205, 223, 256, 284, 333, 348, 363, 394, 404, 448, 455, 485, 534, 535, 567, 638]}, "(0, ζ, 0)": {"ζ = 0": [0, 0, 0, 69, 76, 95, 111, 115, 136, 145, 193, 231, 247, 288, 301, 338, 339, 356, 379, 382, 447, 465, 498, 521, 539, 565, 653], "ζ = 1/2*": [11, 39, 67, 76, 78, 99, 113, 124, 139, 139, 201, 225, 230, 286, 287, 335, 339, 360, 385, 396, 456, 457, 487, 529, 536, 566, 646], "ζ = 1": [-14, 56, 62, 78, 83, 88, 121, 132, 158, 169, 205, 205, 223, 256, 284, 333, 348, 363, 394, 404, 448, 455, 485, 534, 535, 567, 638]}, "(0, 0, ζ)": {"ζ = 0": [0, 0, 0, 75, 89, 94, 111, 134, 139, 174, 193, 226, 249, 288, 288, 338, 339, 357, 380, 382, 435, 467, 470, 520, 552, 575, 631], "ζ = 1/24*": [-4, 7, 8, 75, 89, 95, 111, 134, 139, 173, 193, 226, 249, 288, 288, 338, 339, 357, 380, 382, 435, 467, 470, 520, 551, 575, 631], "ζ = 1/4*": [23, 28, 42, 71, 82, 104, 115, 135, 140, 170, 195, 221, 251, 291, 292, 341, 344, 356, 377, 384, 435, 466, 470, 519, 549, 574, 633], "ζ = 1/2": [39, 43, 56, 64, 77, 109, 122, 137, 138, 167, 195, 216, 253, 295, 295, 345, 351, 354, 378, 382, 434, 466, 470, 518, 546, 571, 636]}}, "density_of_states": {"bin_width_cm-1": 40, "percent_of_modes": [4, 13, 9, 9, 6, 6, 5, 4, 9, 8, 3, 10, 1, 7, 5, 3, 0], "percent_imaginary": "<0.1"}, "mean_frequency_cm-1": null, "zero_point_energy_meV_per_atom": null, "vibrational_entropy_J_per_K_mol_atoms": null, "isochoric_heat_capacity_J_per_K_mol_atoms": null}, "ground_state": {"method": "r²SCAN+U", "program": "our DFT code", "energy_above_hull_meV_per_atom": 162, "magnetic_order": "ferromagnetic", "kind_of_order_is_decided_in_this_method": false}, "notes_on_the_results": {"notes": ["The force constants are from frozen waves at 6 distinct wavevectors, on a superlattice that is at least 10 Å across. One more wave was calculated, where the interpolation was imaginary.", "It isn't settled whether any mode is imaginary. The lowest calculated mode is 14i cm⁻¹ at the zone-boundary point q = (1, 0, 0) ≡ (0, 1, 0). That mode's stiffness is within the calculation's noise of zero. It has 77% of its kinetic energy on F and 11% on Al. F moves furthest.", "The sums over the modes don't count as values, since they need every mode to be real, which is in doubt. With every imaginary mode taken as a real one of the same size, the sums over the zone give a mean frequency of 283 cm⁻¹, a zero-point energy of 52.6 meV per atom, and at 298 K an entropy of 26.5 and a heat capacity of 20.7 J/(K·mol of atoms). The lowest gap in the spectrum runs from 302 to 326 cm⁻¹.", "The forces are those of its calculated ferromagnetic order at 0 K.", "The dispersion's lines are in the reciprocal axes of the conventional cell, and run from Γ up to the wave that doubles the primitive cell. A point with * is interpolated, which is least sure for the lowest branches, and can make a real mode imaginary. At ζ = 0 the longitudinal modes have their shift for that direction. Here the interpolation may well make the lowest modes too soft.", "The remaining notes are on the crystal's structure and ground state.", "The magnetic order is undecided, since the lowest states are too close to rank with confidence.", "The gap depends on the order: in r²SCAN+U and on the same k-points, another state, with opposed spins and no net moment, has a gap that is 0.07 eV wider."]}, "run_times": {"this_property": ["Our DFT code, r²SCAN+U single point (9 atoms, 192 k-points, spin-polarised): 47 s on 4 vCPUs (Intel Xeon).", "Our DFT code, r²SCAN+U single point, 146 runs (spin-polarised): from 9 s (9 atoms, 192 k-points) to 3.5 min (45 atoms, 42 k-points) on 16 vCPUs, summing to 1.8 h.", "Our DFT code, PBEsol+U single point, 4 runs (9 atoms, spin-polarised): from 9 s (45 k-points, light settings) to 14 s (72 k-points) on 4 vCPUs (Intel Xeon), summing to 48 s.", "Our DFT code, PBEsol+U search for the lowest filling of the orbitals, 2 runs (9 atoms, 3×3×3 k-mesh, spin-polarised, light settings): 7 to 8 s each on 4 vCPUs (Intel Xeon).", "Our DFT code, PBEsol+U relaxation (9 atoms, 72 k-points, spin-polarised, 8 steps): 33 s on 4 vCPUs (Intel Xeon).", "Our DFT code, PBEsol+U relaxation (9 atoms, 300 k-points, spin-polarised, 2 steps): 16 s on 16 vCPUs (Intel Xeon).", "Our DFT code, PBEsol+U single point with band energies (9 atoms, 300 k-points, bands at 135 k-points, spin-polarised): 18 s on 16 vCPUs (Intel Xeon).", "Our DFT code, PBEsol+U single point with band energies (9 atoms, 300 k-points, bands at 22 k-points, spin-polarised): 53 s on 4 vCPUs (Intel Xeon).", "Our DFT code, PBEsol+U DFPT permittivity and Born charges with their ground state (9 atoms, 5×5×5 k-mesh, further k-points of its own for the field's response, spin-polarised): 29 s on 16 vCPUs (Intel Xeon).", "phonopy, phonon spectrum and thermal properties from given force constants (9 atoms): 3 s on 4 vCPUs (AMD EPYC).", "phonopy, phonon density of states from given force constants (9 atoms): 2 s on 4 vCPUs (AMD EPYC).", "phonopy, phonon dispersion from given force constants (9 atoms): 1 s on 4 vCPUs (AMD EPYC).", "Together these used 29 vCPU-hours."]}}